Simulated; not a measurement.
{"formula": "SrTiGeO5", "space_group": "P2_1/c", "property": "refractive index and optical absorption", "method": {"name": "r²SCAN by independent particles, moved to HSE06's gap, without excitons, local fields, phonons or spin–orbit coupling", "program": "dft", "known_error": "In our tests on 54 crystals with direct gaps over 1.2 eV, it missed the refractive index measured below the gap by 3% on average, while Abbe numbers were about a quarter too high, and absorption near the edge was often only half the measured."}, "notes": ["The onsets share the error of HSE06's gap. In our tests on 35 oxides of early transition metals to which it gave over 4 eV, HSE06's gap was always wider than the measured one, mostly an edge of absorption, by 1.0 eV on average.", "Coordinates of k are in the reciprocal axes of the conventional cell.", "The remaining notes are on the crystal's structure and ground state.", "In a wide-gap oxide of Ti, V, Nb, Ta, Mo or W, the gap in r²SCAN is typically 0 to 15% below the measured edge of absorption, by our tests."], "values": {"refractive_index_at_long_wavelengths": 1.97, "electronic_permittivity": 3.87, "refractive_index_at_589_nm": 2.02, "refractive_index_at_589_nm_by_polarisation": {"perpendicular to the bc plane": 1.95, "along b": 1.97, "along c": 2.12}, "birefringence_at_long_wavelengths": 0.15, "birefringence_at_589_nm": 0.171, "abbe_number": 27, "onset_of_direct_absorption_at_1_per_μm_eV": 4.79, "onset_above_band_gap_eV": 0.2, "onset_of_direct_absorption_at_10_per_μm_eV": 5.02, "direct_absorption_at_589_nm_per_μm": 0, "efficiency_of_an_ideal_solar_cell_0.5_μm_thick_by_direct_absorption_percent": 0.0}, "structure": {"cell": {"a": 6.801, "b": 9.08, "c": 7.228, "beta": 113.48}, "sites": [["Sr", "4e", 0.2528, 0.0792, 0.2453], ["Ti", "4e", 0.2491, 0.7477, 0.988], ["Ge", "4e", 0.2489, 0.0635, 0.7482], ["O", "4e", 0.0546, 0.1842, 0.5843], ["O", "4e", 0.15, 0.5457, 0.393], ["O", "4e", 0.2515, 0.6911, 0.7504], ["O", "4e", 0.3461, 0.5439, 0.1008], ["O", "4e", 0.4438, 0.1819, 0.9162]], "relaxed_in": "r²SCAN", "starting_structure": "a calculated one from the Materials Project"}, "ground_state": {"method": "r²SCAN", "program": "dft", "energy_above_hull_meV_per_atom": 0, "magnetic_order": "none"}, "notes_on_the_results": {"notes": ["Every transition is moved up by 1.22 eV, which makes the least direct gap 4.71 eV, as in HSE06. The band gap in HSE06 is 4.58 eV, and without phonons nothing is absorbed between the two.", "The transition across r²SCAN's least direct gap, at a point near k = (0.17, 0.04, −0.06), is forbidden or nearly so: its Kane energy 2|p|²/m is under 0.01 eV. The first transition at that point whose mean Kane energy is 1 eV or more lies 0.52 eV higher.", "Some polarisation reaches 1 per μm at 4.73 eV, and at 4.90 eV all of them do, a spread of 0.17 eV. The first polarisation lies perpendicular to the ab plane and the last along b, 90° apart.", "Up to 12 eV, the mean ε₂, smoothed, has peaks of 6.0 at 5.6 eV, 3.5 at 8.3 eV and 3.0 at 10.5 eV."]}, "run_times": {"this_property": ["HSE06 single point with band energies (32 atoms, 20 k-points, bands at 2 k-points): 1.8 min on 16 vCPUs (AMD EPYC).", "r²SCAN single point with independent-particle optics, 2 runs (32 atoms, 48 k-points): 18 s (1 k-point for the optics, 89 empty bands) and 5.0 min (131 empty bands) on 16 vCPUs (AMD EPYC).", "Together these used 1.9 vCPU-hours."]}}